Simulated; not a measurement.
{"material": "amorphous SiO₂/largely crystalline HfO₂ with an oxide layer of 50% Ac and 50% Ge", "family": "dipole layers between amorphous silica and largely crystalline hafnia", "design": {"dopant": "Ge", "codopant": "Ac", "share": 50}, "added_cations_1e14_per_cm2": {"Ac": 3.63, "Ge": 3.63}, "method": "Learned potentials made this structure. NEP89 quenched the two films, and PET-MAD relaxed them, and then, with every mass set to 25 u, melted the middle of the stack at 5000 K, held it at 3200 K for 4.5 ps, cooled it to 1400 K in 9 ps and then to 100 K, and relaxed it. r²SCAN at 500 eV (PAW, Γ point, dipole correction) then relaxed it for up to 12 steps, towards 0.12 eV/Å. Atoms tagged 0 stayed where the potentials put them, and those tagged 2 moved as one body. The undoped stacks' and crystalline oxides' values were calculated beforehand in the DFT code, with the same PAW files. A threshold shift is the vacuum step of a blank, which is the same stack with a layer of HfO₂, less this stack's.", "check_against_measurements": "This method missed its check: for six elements, differences between mean shifts were 0.32 V off, where 0.25 was allowed and predicting no change gives 0.44. That supports a large change's direction, and not its size. The other quantities are unchecked. No measured shift was compared for Ac. No measured shift was compared for Ge.", "limits": "There is no silicon channel, gate metal or fixed charge, and the layer was put at the interface by hand. The potentials have no explicit long-range electrostatics. PET-MAD's energies favour large dipoles more than r²SCAN's do, so it probably exaggerates differences between layers. The slab's free faces can set its gap. The melt's height is fixed by an assumed volume for each oxide, which the added thickness mostly repeats.", "note": "This is one small glass. Its step scatters from glass to glass by 0.6 to 1.2 V, depending on the layer, so only the mean of many is a prediction. A state's shares are as the DFT code divides it among the atoms, and another division would give other shares.", "zero_of_the_shifts": "The blank only adds HfO₂ to HfO₂, which should shift nothing, yet its vacuum step lies 0.26 ± 0.05 V from that of the stack with no layer, for an unknown cause. So the zero of these shifts is unsure by about that much, and those from the blank were mostly more negative than the measured ones.", "threshold_shift_of_all_cells_V": {"mean": -0.442, "standard_error": 0.082, "cells": 124, "mean_from_the_stack_with_no_layer": -0.177}, "r2SCAN": {"vacuum_step_hafnia_less_silica_eV": -1.71, "slab_gap_eV": 4.149, "highest_filled_state_shares": {"Si": 0.04, "O": 0.94, "Hf": 0.0, "Ge": 0.0, "Ac": 0.02}, "lowest_empty_state_shares": {"Si": 0.02, "O": 0.54, "Hf": 0.26, "Ge": 0.15, "Ac": 0.02}, "threshold_shift_V": 0.292, "largest_force_left_eV_per_angstrom": 0.094, "dopants": {"Ac": {"effective_coordination_number": 5.69, "oxygen_bond_angstrom": 2.537, "share_of_its_oxygens_on_Si": 0.46, "share_of_its_oxygens_on_Hf": 0.46}, "Ge": {"effective_coordination_number": 4.38, "oxygen_bond_angstrom": 1.796, "share_of_its_oxygens_on_Si": 0.19, "share_of_its_oxygens_on_Hf": 0.56}}, "Si_O_Si_bridges": 42, "oxygens_on_one_Si": 12, "O_O_bonds": 0}, "structure_from_the_learned_potentials": {"cell_angstrom": [10.5, 10.5, 30.0], "elements": "Si O O Si Si Si Si O O Si Si O Si O O O O O O Si O O Si O O O O Si O Si O Si O O O O O O Si O O O Si O Si O Si Si O Si O Si Si O O Si O O O O O O O Si O Si O O O O O O O O O Hf Hf Hf O O O Hf O Hf O Hf O Hf Hf Hf O O O Hf O O Hf Hf O O Hf Hf O O O Hf O O Hf O O Hf O O O O O Hf Hf O O Hf O O Hf O O Hf Hf O O O O O O O O O O O Hf O O O O Ge O Ac O O O O O O Ge O O Ac O Ac O Ge Ac Ge O O", "tags": "0001100000110101011101100110010111110111010011111000110111100100101010101212122222122221221121121121212111221112112121221122122221112112112111221111111111111111111111", "positions_angstrom": [[0.76, 0.581, 6.14], [4.452, 4.374, 8.306], [8.65, 3.185, 7.03], [5.806, 4.568, 14.755], [9.95, 5.307, 10.538], [4.683, 7.5, 6.84], [5.706, 1.906, 6.233], [0.191, 9.733, 6.847], [2.17, 0.05, 5.488], [8.631, 1.666, 6.44], [6.047, 6.892, 10.757], [6.449, 8.333, 11.456], [9.533, 9.768, 7.99], [0.614, 3.483, 15.206], [4.379, 6.017, 6.227], [2.468, 5.832, 9.284], [1.183, 1.844, 7.066], [1.719, 0.546, 11.473], [0.701, 4.746, 11.32], [8.002, 1.487, 12.525], [5.341, 3.475, 5.968], [5.779, 10.201, 9.598], [7.439, 4.57, 12.211], [3.704, 10.429, 7.743], [3.813, 7.754, 8.196], [4.338, 9.962, 11.712], [10.165, 6.922, 10.163], [9.352, 4.511, 7.633], [2.787, 3.875, 6.33], [3.358, 5.995, 15.152], [4.206, 8.718, 5.85], [1.683, 3.828, 16.373], [10.301, 9.579, 9.434], [8.024, 1.622, 14.118], [9.539, 0.99, 12.014], [10.253, 0.179, 18.737], [7.197, 1.58, 5.69], [6.241, 5.522, 11.631], [3.208, 4.372, 9.398], [8.759, 5.302, 11.667], [8.646, 0.603, 7.683], [3.62, 4.097, 10.893], [1.56, 3.396, 7.277], [2.054, 3.38, 8.822], [3.178, 7.235, 9.563], [4.938, 5.949, 14.736], [0.4, 8.357, 10.335], [3.345, 0.708, 11.352], [2.015, 8.229, 10.14], [7.62, 7.162, 7.989], [9.89, 1.242, 5.447], [4.726, 0.668, 8.773], [5.913, 9.846, 11.194], [4.894, 3.396, 14.064], [8.622, 8.436, 7.986], [0.357, 0.082, 12.255], [7.014, 6.779, 9.456], [3.752, 1.291, 9.91], [7.201, 4.645, 13.864], [9.582, 4.357, 9.229], [0.354, 4.46, 6.998], [0.169, 8.968, 11.885], [4.675, 0.869, 5.513], [4.265, 4.461, 6.682], [6.921, 0.385, 11.944], [3.661, 10.243, 6.118], [4.444, 7.039, 10.559], [8.454, 5.859, 7.404], [3.052, 4.498, 15.743], [5.608, 1.663, 7.85], [7.575, 2.965, 11.881], [6.298, 7.531, 7.102], [2.57, 4.804, 20.137], [6.638, 1.567, 24.55], [6.91, 7.334, 17.176], [5.2, 1.566, 23.025], [6.256, 8.088, 19.006], [10.456, 5.061, 23.02], [6.313, 10.315, 22.738], [9.083, 5.06, 24.489], [3.787, 6.821, 22.545], [10.45, 1.565, 23.022], [9.913, 6.763, 18.795], [5.198, 8.567, 23.03], [3.785, 10.319, 22.542], [7.786, 10.314, 24.123], [9.045, 3.306, 22.537], [3.758, 6.562, 20.34], [7.788, 6.813, 24.123], [7.789, 3.31, 24.12], [2.51, 10.237, 18.874], [2.007, 2.554, 17.36], [3.827, 8.571, 24.502], [0.876, 5.408, 19.129], [7.621, 3.618, 19.19], [9.038, 6.816, 22.538], [4.062, 0.042, 20.189], [8.954, 10.179, 20.324], [1.386, 8.566, 24.55], [9.99, 5.123, 20.837], [2.536, 6.816, 24.127], [9.138, 3.143, 20.423], [6.322, 3.314, 22.729], [0.031, 0.877, 16.342], [2.41, 9.833, 15.914], [4.046, 3.336, 20.429], [1.072, 3.313, 22.73], [6.644, 5.062, 24.55], [1.225, 1.575, 18.95], [2.229, 7.17, 19.11], [4.655, 8.804, 17.767], [2.538, 3.313, 24.124], [5.272, 3.205, 18.772], [4.971, 6.374, 18.776], [1.065, 6.815, 22.737], [4.686, 8.526, 20.583], [1.063, 10.316, 22.736], [8.902, 7.042, 20.519], [2.534, 10.317, 24.126], [9.079, 8.566, 24.493], [7.289, 6.354, 19.594], [8.93, 7.051, 16.951], [3.829, 1.566, 24.499], [3.794, 3.312, 22.541], [6.549, 5.04, 18.133], [6.314, 6.816, 22.739], [1.392, 5.063, 24.55], [10.45, 8.566, 23.022], [5.205, 5.063, 23.026], [5.619, 0.344, 18.882], [7.822, 1.412, 20.155], [10.172, 8.61, 20.905], [9.035, 10.316, 22.536], [5.011, 5.045, 20.981], [0.117, 3.345, 19.063], [6.639, 8.565, 24.553], [10.307, 1.487, 20.862], [8.322, 9.293, 18.364], [1.386, 1.569, 24.551], [5.088, 1.636, 20.972], [2.685, 8.594, 17.6], [2.607, 1.895, 14.758], [3.832, 5.064, 24.495], [9.079, 1.56, 24.495], [7.356, 1.589, 17.271], [6.621, 1.918, 18.874], [2.443, 6.183, 13.813], [2.258, 4.019, 12.718], [2.695, 1.797, 20.251], [8.388, 5.144, 17.235], [5.176, 0.468, 14.656], [3.723, 1.831, 12.448], [1.088, 5.072, 17.236], [9.632, 6.536, 15.217], [9.758, 9.85, 17.204], [2.865, 7.188, 16.098], [6.205, 4.204, 16.255], [0.766, 7.861, 14.519], [0.403, 8.475, 17.038], [6.454, 9.989, 16.286], [0.728, 10.48, 13.849], [1.485, 0.673, 15.346], [8.775, 3.144, 15.833], [4.269, 1.756, 14.121], [7.532, 8.672, 20.606], [8.752, 9.212, 15.845]]}, "structure_after_r2SCAN": {"cell_angstrom": [10.5, 10.5, 30.0], "elements": "Si O O Si Si Si Si O O Si Si O Si O O O O O O Si O O Si O O O O Si O Si O Si O O O O O O Si O O O Si O Si O Si Si O Si O Si Si O O Si O O O O O O O Si O Si O O O O O O O O O Hf Hf Hf O O O Hf O Hf O Hf O Hf Hf Hf O O O Hf O O Hf Hf O O Hf Hf O O O Hf O O Hf O O Hf O O O O O Hf Hf O O Hf O O Hf O O Hf Hf O O O O O O O O O O O Hf O O O O Ge O Ac O O O O O O Ge O O Ac O Ac O Ge Ac Ge O O", "tags": "0001100000110101011101100110010111110111010011111000110111100100101010101212122222122221221121121121212111221112112121221122122221112112112111221111111111111111111111", "positions_angstrom": [[0.76, 0.581, 6.14], [4.452, 4.374, 8.306], [8.65, 3.185, 7.03], [5.952, 4.634, 14.744], [10.002, 5.305, 10.53], [4.683, 7.5, 6.84], [5.706, 1.906, 6.233], [0.191, 9.733, 6.847], [2.17, 0.05, 5.488], [8.631, 1.666, 6.44], [6.054, 6.904, 10.765], [6.437, 8.346, 11.472], [9.533, 9.768, 7.99], [0.832, 3.568, 15.181], [4.379, 6.017, 6.227], [2.471, 5.835, 9.281], [1.183, 1.844, 7.066], [1.761, 0.704, 11.446], [0.733, 4.718, 11.318], [8.008, 1.488, 12.518], [5.341, 3.475, 5.968], [5.765, 10.18, 9.581], [7.479, 4.584, 12.178], [3.704, 10.429, 7.743], [3.813, 7.754, 8.196], [4.328, 9.999, 11.694], [10.215, 6.942, 10.191], [9.352, 4.511, 7.633], [2.787, 3.875, 6.33], [3.552, 6.142, 15.023], [4.206, 8.718, 5.85], [1.928, 3.941, 16.315], [10.306, 9.589, 9.425], [8.021, 1.555, 14.122], [9.55, 1.039, 11.988], [10.716, 0.259, 18.694], [7.197, 1.58, 5.69], [6.269, 5.533, 11.628], [3.21, 4.368, 9.404], [8.784, 5.311, 11.618], [8.646, 0.603, 7.683], [3.655, 4.093, 10.88], [1.56, 3.396, 7.277], [2.054, 3.38, 8.822], [3.188, 7.232, 9.564], [5.123, 6.021, 14.601], [0.433, 8.388, 10.338], [3.394, 0.798, 11.344], [2.045, 8.252, 10.131], [7.62, 7.162, 7.989], [9.89, 1.242, 5.447], [4.726, 0.668, 8.773], [5.904, 9.856, 11.185], [5.117, 3.394, 14.09], [8.622, 8.436, 7.986], [0.411, 0.193, 12.219], [7.018, 6.801, 9.459], [3.781, 1.342, 9.884], [7.346, 4.697, 13.837], [9.582, 4.357, 9.229], [0.354, 4.46, 6.998], [0.258, 9.07, 11.868], [4.675, 0.869, 5.513], [4.265, 4.461, 6.682], [6.931, 0.403, 11.898], [3.661, 10.243, 6.118], [4.453, 7.044, 10.557], [8.454, 5.859, 7.404], [3.236, 4.632, 15.592], [5.608, 1.663, 7.85], [7.599, 2.973, 11.893], [6.298, 7.531, 7.102], [2.96, 4.965, 20.06], [7.043, 1.717, 24.481], [7.289, 7.642, 17.076], [5.604, 1.716, 22.955], [6.624, 8.301, 18.859], [10.86, 5.211, 22.951], [6.717, 10.465, 22.668], [9.487, 5.21, 24.419], [4.191, 6.971, 22.476], [10.855, 1.716, 22.952], [10.224, 6.868, 18.737], [5.602, 8.717, 22.961], [4.189, 10.469, 22.473], [8.19, 10.464, 24.053], [9.449, 3.456, 22.468], [4.147, 6.73, 20.241], [8.193, 6.964, 24.053], [8.193, 3.461, 24.051], [2.891, 10.412, 18.795], [2.315, 2.669, 17.282], [4.231, 8.721, 24.433], [1.245, 5.577, 19.074], [7.946, 3.806, 19.259], [9.443, 6.966, 22.468], [4.456, 0.184, 20.074], [9.369, 10.336, 20.234], [1.791, 8.716, 24.48], [10.392, 5.282, 20.796], [2.94, 6.966, 24.058], [9.534, 3.305, 20.364], [6.726, 3.464, 22.66], [0.187, 1.045, 16.29], [2.526, 9.977, 15.839], [4.413, 3.49, 20.374], [1.476, 3.464, 22.66], [7.048, 5.212, 24.481], [1.603, 1.713, 18.916], [2.591, 7.327, 19.037], [4.952, 8.982, 17.717], [2.942, 3.464, 24.054], [5.626, 3.328, 18.722], [5.312, 6.535, 18.667], [1.469, 6.966, 22.667], [5.066, 8.686, 20.532], [1.467, 10.467, 22.667], [9.24, 7.192, 20.45], [2.938, 10.467, 24.057], [9.483, 8.716, 24.423], [7.611, 6.562, 19.503], [9.284, 7.177, 16.854], [4.233, 1.716, 24.429], [4.198, 3.462, 22.472], [6.85, 5.155, 18.145], [6.718, 6.967, 22.67], [1.796, 5.213, 24.48], [10.854, 8.716, 22.953], [5.609, 5.213, 22.956], [6.021, 0.493, 18.809], [8.236, 1.562, 20.085], [10.55, 8.735, 20.84], [9.439, 10.466, 22.466], [5.404, 5.2, 20.903], [0.504, 3.502, 19.034], [7.043, 8.715, 24.483], [10.703, 1.632, 20.805], [8.637, 9.638, 18.273], [1.79, 1.719, 24.482], [5.482, 1.784, 20.9], [2.994, 8.753, 17.502], [2.775, 2.016, 14.69], [4.236, 5.215, 24.425], [9.483, 1.711, 24.426], [7.716, 1.861, 17.227], [6.999, 2.067, 18.843], [2.633, 6.338, 13.701], [2.334, 4.06, 12.777], [3.084, 1.948, 20.198], [8.623, 5.289, 17.193], [5.227, 0.415, 14.616], [3.882, 1.898, 12.414], [1.379, 5.186, 17.198], [9.97, 6.568, 15.167], [10.093, 9.975, 17.15], [3.146, 7.342, 16.001], [6.392, 4.388, 16.252], [1.017, 8.067, 14.435], [0.702, 8.56, 17.044], [6.902, 10.259, 16.11], [0.828, 10.666, 13.797], [1.626, 0.842, 15.285], [8.961, 3.389, 15.673], [4.437, 1.782, 14.083], [7.935, 8.848, 20.486], [9.167, 9.248, 15.755]]}, "run_times": ["melt and quench of 2 cells with the learned potential PET-MAD, 64 runs (166 atoms): 2,563 to 6,130 s each on 4 vCPUs (AMD EPYC, Intel Xeon).", "r²SCAN relaxation, 128 runs (166 atoms): 280 to 3,673 s each on 16 vCPUs (AMD EPYC, Intel Xeon).", "HSE06 single point, 4 runs (166 atoms): 729 to 1,142 s each on 16 vCPUs (AMD EPYC)."]}